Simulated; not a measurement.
{"formula": "BaZnH4", "space_group": "I4_1/amd", "property": "electric field gradients and quadrupole couplings", "method": {"name": "r²SCAN", "program": "dft", "known_error": "In our tests on 74 crystals, 83 quadrupole couplings of various elements lay typically 10% from the measured ones, and within 25% four times in five, though small ones can be far off."}, "notes": ["The gradients are for atoms at rest. Vzz is the tensor's principal value of largest size. A coupling is the size of eQVzz/h, for the isotope's tabulated quadrupole moment Q (Stone, IAEA, INDC(NDS)-0833, 2021).", "Our tests had no ²H.", "The remaining notes are on the crystal's structure and ground state.", "The gap in r²SCAN is typically 20 to 30% too narrow, by our tests."], "caution": "The crystal's structure or ground state is in some doubt; see the notes after the results.", "values": {"sites": {"Ba": {"Vzz_1e21_V_per_m2": -0.66, "asymmetry": 0.0, "isotope": "137Ba", "quadrupole_coupling_size_MHz": 3.79, "highest_NQR_line_MHz": 1.9}, "Zn": {"Vzz_1e21_V_per_m2": 1.87, "asymmetry": 0.0, "Vzz_axis": "along c", "isotope": "67Zn", "quadrupole_coupling_size_MHz": 5.53, "highest_NQR_line_MHz": 1.66}, "H": {"Vzz_1e21_V_per_m2": 0.8, "asymmetry": 0.09, "isotope": "2H", "quadrupole_coupling_size_MHz": 0.055, "highest_NQR_line_MHz": 0.043}}}, "structure": {"origin_choice": 2, "cell": {"a": 5.032, "c": 13.236}, "sites": [["Ba", "4a", 0, 0.75, 0.125], ["Zn", "4b", 0, 0.25, 0.375], ["H", "16h", 0, 0.0212, 0.6919]], "relaxed_in": "r²SCAN", "starting_structure": "a calculated one, made by putting other elements into a structure from the Materials Project or the Crystallography Open Database and relaxing it with the learned potential PET-OMat"}, "ground_state": {"method": "r²SCAN", "program": "dft", "energy_above_hull_meV_per_atom": 38, "magnetic_order": "none"}, "notes_on_the_results": {"notes": ["The remaining notes are on the crystal's structure and ground state.", "The crystal lies 38 meV per atom above another structure of this formula, one from Alexandria in space group Pnma."]}, "run_times": {"this_property": ["r²SCAN single point with electric field gradients (12 atoms, 243 k-points): 11 s on 4 vCPUs (Intel Xeon)."]}}